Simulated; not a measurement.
{"formula": "ZnFe2O4", "space_group": "Fd-3m", "property": "surface energy and band edges", "of": {"face": "(1 1 1)", "terminations": ["half a plane of Fe, with Zn at 0.61 Å beneath it as cut", "half a plane of Fe, with Zn at 0.61 Å beneath it as cut"]}, "method": {"name": "r²SCAN+U (U = 2.5 eV on Fe) on a slab, with HSE06 for the band edges that are marked so", "program": "dft"}, "notes": ["The cut leaves half of one plane on each side, and a face that ends in a whole plane can have very different values.", "The slab's two sides end in the same planes, but their atoms may lie differently, so its energy and stress are their means, and any pair of numbers has one for each.", "With a U, the d or f electrons at a face may have several states, and no other was sought.", "The slab is bare and stoichiometric. A learned potential (PET-OMat) chose its cut and starting positions, from which r²SCAN+U relaxed it, with its middle held.", "The remaining notes are on the crystal's structure and ground state.", "In our tests on oxides, the gap in r²SCAN with a U missed measured ones by 0.5 eV on average, and was about as often too wide as too narrow.", "r²SCAN+U can choose the wrong magnetic order, or give one to a crystal that really has none."], "caution": "Some of these results are doubtful; see the notes after them.", "structure": {"origin_choice": 2, "cell": {"a": 8.449}, "sites": [["Zn", "8a", 0.125, 0.125, 0.125], ["Fe", "16d", 0.5, 0.5, 0.5], ["O", "32e", 0.26, 0.26, 0.26]], "relaxed_in": "r²SCAN+U (U = 2.5 eV on Fe)", "starting_structure": "a measured one from the Crystallography Open Database", "slab": {"atoms": 140, "thickness_A": 24.4, "surface_cell": {"a": 5.97, "b": 10.35, "gamma": 90.0}}}, "values": {"mean_surface_energy_J_per_m2": null, "ionisation_energy_eV": null, "electron_affinity_eV": null}, "ground_state": {"method": "r²SCAN+U", "program": "dft", "energy_above_hull_meV_per_atom": 0, "magnetic_order": "antiferromagnetic"}, "notes_on_the_results": {"notes": ["The slab, or the cell that it's set against, may not have kept the crystal's state of spins and orbitals, since the slab has under a quarter of that cell's gap. So its figures are unreliable, and none is given as a value.", "The cut breaks 9.7 Fe–O (2.03 Å) and 6.5 Zn–O (1.97 to 1.98 Å) bonds per nm², for the two new faces together."], "on_the_method": {"known_error": "None applies, since it gives no value."}}, "run_times": {"this_property": ["The learned potential PET-OMat, first guess at the structure, which DFT may not use (28 atoms): 14 s on 4 vCPUs (AMD EPYC).", "The learned potential PET-OMat, screening and relaxations of candidate slabs, 5 runs: from 61 s (at most 96 atoms, 1 face) to 3.8 min (at most 96 atoms, 5 faces) on 16 vCPUs, summing to 12 min.", "r²SCAN+U single point, 12 runs (spin-polarised): from 32 s (56 atoms, 6 k-points, cell with vacuum) to 12 min (84 atoms, 60 k-points, cell with vacuum) on 16 vCPUs (AMD EPYC), summing to 51 min.", "r²SCAN+U single point, 2 runs (28 atoms, spin-polarised): 28 s (48 k-points) and 37 s (40 k-points) on 4 vCPUs (AMD EPYC).", "r²SCAN+U single point, 2 runs (140 atoms, 60 k-points, spin-polarised, cell with vacuum): 14 to 15 min each on 32 vCPUs (AMD EPYC).", "r²SCAN+U single point (28 atoms, 800 k-points, spin-polarised): 5 s on one H100 GPU.", "r²SCAN+U single point (28 atoms, 60 k-points, spin-polarised): 30 s on 4 vCPUs (Intel Xeon 6975P-C).", "r²SCAN+U relaxation in a fixed cell, 7 runs (spin-polarised, cell with vacuum): from 51 s (56 atoms, 6 k-points, 6 steps) to 12 min (84 atoms, 49 k-points, 5 steps) on 16 vCPUs (AMD EPYC), summing to 31 min.", "r²SCAN+U relaxation in a fixed cell (140 atoms, 28 k-points, spin-polarised, cell with vacuum, 4 steps): 9.4 min on 32 vCPUs (AMD EPYC).", "HSE06 single point with band energies (28 atoms, 32 k-points, bands at 2 k-points, spin-polarised): 3.0 min on 16 vCPUs (Intel Xeon).", "r²SCAN+U single point with band energies (28 atoms, 32 k-points, bands at 1 k-point, spin-polarised): 22 s on 4 vCPUs (AMD EPYC).", "r²SCAN+U single point with band energies (84 atoms, 12 k-points, bands at 22 k-points, spin-polarised, cell with vacuum): 3.7 min on 16 vCPUs (AMD EPYC).", "HSE06 single point (84 atoms, 8 k-points, spin-polarised, cell with vacuum): 10 min on 32 vCPUs (AMD EPYC).", "HSE06 single point, 2 runs (56 atoms, spin-polarised, cell with vacuum): 4.0 min (6 k-points) and 12 min (16 k-points) on 16 vCPUs (AMD EPYC).", "Together these used 57 vCPU-hours and 5 s of an H100.", "These runs were for 5 cuts of its faces together."]}}